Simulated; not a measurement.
{"formula": "V4AgGaC2", "space_group": "P-6m2", "property": "Bader charges", "method": {"name": "r²SCAN, with Bader's analysis of the density", "program": "our DFT code", "known_error": "In our tests on over 100 crystals, our DFT code's and VASP's mean charges of an element differed by 0.01 e in the median, and by about 0.3 e at most, in perchlorates, where our DFT code's match a calculation with all the electrons."}, "notes": ["A Bader charge is not an oxidation state: in a salt it's usually smaller, and in an alloy it also counts how the atoms share the space.", "Our own script averages the atoms' charges, and gives any maximum of the density on a bond between two like atoms of a non-metal or metalloid to those atoms.", "Electrons between the atoms, as in an electride, count as an atom's unless the density has a maximum there."], "structure": {"cell": {"a": 2.915, "c": 13.192}, "sites": [["V", "2g", 0, 0, 0.3405], ["V", "2h", "1/3", "2/3", 0.1761], ["Ag", "1a", 0, 0, 0], ["Ga", "1d", "1/3", "2/3", 0.5], ["C", "2i", "2/3", "1/3", 0.2565]], "relaxed_in": "r²SCAN", "starting_structure": "a calculated one from the Open Quantum Materials Database"}, "values": {"mean_charges_e": {"V": 1.22, "Ag": -0.6, "Ga": -0.65, "C": -1.82}, "mean_basin_volumes_Å3": {"V": 9.6, "Ag": 19.6, "Ga": 17.9, "C": 10.6}}, "ground_state": {"method": "r²SCAN", "program": "our DFT code", "energy_above_hull_meV_per_atom": 76, "magnetic_order": "none"}, "run_times": {"this_property": ["Our DFT code, r²SCAN single point with Bader charges (8 atoms, 1,156 k-points): 25 s on 4 vCPUs (AMD EPYC)."]}}